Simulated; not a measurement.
{"series": "desorption of a group V dimer, as the top layers change (reaction: 2 Bi (top layer) → Bi₂(g) + a dimer vacancy; crystal: Si; face: (001)-2×1; cover of the other sites: none; at the two atoms of one dimer (bare Bi and bare Bi))", "what_changes": "the top layers", "about": "These values are gathered from the members' own records, and the series may have further members that aren't given here. A pair of members is compared in the methods that have both. The methods disagree on it if two put it in opposite orders, each by more than any stated margin, and it's otherwise too close to tell if one is within that margin. Signs are counted likewise. A percentage is null where the mean size is within the margin. Agreement between methods doesn't show that they're right.", "quantities": [{"quantity": "the reaction energy, in eV", "methods_and_checks": ["Plane-wave PAW DFT on slabs in the DFT code, with no zero-point terms. A learned potential proposed the structures, r²SCAN+rVV10 converged them, and any other method is a single point on those. This sort of step hasn't been checked against measurements. Where 17 of our saddles' energies from the gas were set against experiments, mostly for small molecules on silicon and metals, r²SCAN+rVV10 was off by 0.38 eV on average (70% of their mean size), and too low in 16. On the same structures the error was 0.30 eV (55%) in rev-vdW-DF2, 0.28 eV (51%) in RPBE. RPBE has no dispersion term, so can put a state that dispersion binds, as it does a large adsorbed molecule, far too high. The methods' agreement is therefore also counted without it."], "members": [{"member": "one whole layer of the element that leaves", "note": "Its own record lists a doubt.", "r²SCAN+rVV10": 3.8, "HSE06-D3(BJ)": 4.79, "rev-vdW-DF2": 3.14, "RPBE": 1.85}, {"member": "the crystal's own", "note": "Its own record lists a doubt. The program warned of one of its states in RPBE.", "r²SCAN+rVV10": 5.56, "HSE06-D3(BJ)": 6.34, "rev-vdW-DF2": 5.1, "RPBE": 4.24}], "agreement": {"margin": 0.03, "all methods but RPBE": {"on_each_member's_sign": {"agree": 2, "disagree": 0}, "on_each_pair's_order": {"agree": 1, "disagree": 0}}, "all methods": {"on_each_member's_sign": {"agree": 2, "disagree": 0}, "on_each_pair's_order": {"agree": 1, "disagree": 0}}, "HSE06-D3(BJ) against r²SCAN+rVV10": {"on_each_member's_sign": {"agree": 2, "disagree": 0}, "on_each_pair's_order": {"agree": 1, "disagree": 0}, "mean_difference": 0.885, "mean_absolute_difference_as_percent_of_the_mean_size": 18.9, "mean_absolute_difference_in_changes_between_members_as_percent_of_their_mean_size": 11.9}, "rev-vdW-DF2 against r²SCAN+rVV10": {"on_each_member's_sign": {"agree": 2, "disagree": 0}, "on_each_pair's_order": {"agree": 1, "disagree": 0}, "mean_difference": -0.56, "mean_absolute_difference_as_percent_of_the_mean_size": 12.0, "mean_absolute_difference_in_changes_between_members_as_percent_of_their_mean_size": 11.4}, "RPBE against r²SCAN+rVV10": {"on_each_member's_sign": {"agree": 2, "disagree": 0}, "on_each_pair's_order": {"agree": 1, "disagree": 0}, "mean_difference": -1.63, "mean_absolute_difference_as_percent_of_the_mean_size": 34.9, "mean_absolute_difference_in_changes_between_members_as_percent_of_their_mean_size": 35.8}}}]}